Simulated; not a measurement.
{"formula": "La2Pt6SnB", "space_group": "R-3m", "property": "relaxed structure and formation energy", "method": {"name": "r²SCAN", "program": "our DFT code", "known_error": "On alloys and other crystals with few anions or none in our tests, it missed measured formation enthalpies by 0.05 eV per atom and volumes by 1.5% on average. Its competing phases and elements may have used any of our builds. Put on one zero, their energies agreed within 0.13 meV per atom in nine of ten, but about one magnetic run in fifty ended in another state."}, "notes": ["A learned potential took the relaxation's first steps, and DFT finished it. No distortion of lower symmetry was looked for, except any that an order of spins or orbitals brings, so the crystal may be unstable against one.", "The values with spin–orbit coupling rest on a further run, with no atom moved. All the others leave it out. In our tests on six compounds, our DFT code and VASP differed by 0.01 eV per atom on average in the coupling's effect on the formation energy.", "The hull is built from a list of measured and predicted phases of these elements, in the same method. Most of those were relaxed by a learned potential and then loosely by DFT, which in a few left the potential's cell as it was.", "In our tests the cohesive energies of 22 transition metals missed by 0.4 eV per atom on average, and a compound carries its elements' errors in proportion.", "The states at the Fermi level are averaged over about 0.1 eV.", "Our list of phases has no other structure of this formula, so none was compared.", "r²SCAN puts grey tin, the reference for Sn, about 0.1 eV per atom too far below white tin, the metal (against the real difference in Mehl et al., arXiv:2010.07168). So a metal's formation energy can be about 0.1 eV too high for each Sn atom, as our fit to measured intermetallics also finds, with a wide scatter. That changes its energy above the hull only where elemental Sn is a competing phase."], "values": {"formation_energy_eV_per_atom": -0.916, "energy_above_hull_meV_per_atom": 61, "cohesive_energy_eV_per_atom": 6.06, "band_gap_eV": 0.0, "states_at_fermi_level_per_eV_per_atom": 0.48, "unenhanced_sommerfeld_coefficient_mJ_per_K2_per_mol_of_atoms": 1.13, "density_g_per_cm3": 13.49, "volume_Å3_per_atom": 19.42, "magnetic_order": "none", "formation_energy_with_spin_orbit_eV_per_atom": -0.877, "band_gap_with_spin_orbit_eV": 0.0, "states_at_fermi_level_with_spin_orbit_per_eV_per_atom": 0.49, "dimensions_of_bonding": 3, "is_polar": false, "nearest_neighbours_Å": {"Pt–B": 2.1, "Pt–Sn": 2.68, "La–Pt": 3.06}, "neighbours": {"La": "12 Pt (6 at 3.06, 3 at 3.69 and 3 at 3.77 Å) and 3 Sn at 3.54 Å", "Pt": "1 B at 2.10 Å, 1 Sn at 2.68 Å, 6 Pt (2 at 2.83, 2 at 2.96 and 2 at 2.97 Å) and 4 La (2 at 3.06, 1 at 3.69 and 1 at 3.77 Å)", "Sn": "6 Pt at 2.68 Å and 6 La at 3.54 Å [distorted icosahedron]", "B": "6 Pt at 2.10 Å [BPt₆ octahedron]"}, "lowest_mixture_of_other_formulas": [{"formula": "LaPt3B", "space_group": "P4mm", "share_of_atoms": 0.45, "formation_energy_eV_per_atom": -0.98, "structure_is_by_analogy": true}, {"formula": "La3Pt8Sn3", "space_group": "C2/m", "share_of_atoms": 0.42, "formation_energy_eV_per_atom": -1.008, "structure_is_by_analogy": true}, {"formula": "La2Pt8B", "space_group": "Amm2", "share_of_atoms": 0.11, "formation_energy_eV_per_atom": -0.911, "structure_is_by_analogy": true}, {"formula": "PtSn", "space_group": "P6_3/mmc", "share_of_atoms": 0.02, "formation_energy_eV_per_atom": -0.607, "structure_is_from": "the Materials Project"}], "energy_above_that_mixture_meV_per_atom": 61}, "structure": {"cell": {"a": 5.803, "c": 19.97}, "sites": [["La", "6c", 0, 0, 0.2761], ["Pt", "18h", 0.1626, 0.8374, 0.1062], ["Sn", "3a", 0, 0, 0], ["B", "3b", 0, 0, 0.5]], "relaxed_in": "r²SCAN", "before_relaxation": {"source": "a calculated one from the Alexandria database", "space_group": "R-3m", "cell": {"a": 5.829, "c": 20.221}, "sites": [["La", "6c", 0, 0, 0.2752], ["Pt", "18h", 0.163, 0.837, 0.1059], ["Sn", "3a", 0, 0, 0], ["B", "3b", 0, 0, 0.5]]}}, "notes_on_the_results": {"notes": ["The formation energy is relative to double hcp La, fcc Pt, grey Sn and α-rhombohedral B.", "No lower state came from starting with parallel spins."]}, "run_times": {"relaxation_and_ground_state": ["The learned potential PET-MAD, first guess at the structure, which DFT may not use (10 atoms): 12 s on 4 vCPUs (AMD EPYC).", "Our DFT code, r²SCAN single point, 5 runs (10 atoms): from 10 s (196 k-points, light settings) to 22 s (675 k-points) on 4 vCPUs (AMD EPYC), summing to 74 s.", "Our DFT code, r²SCAN relaxation, 2 runs (10 atoms): 10 s (200 k-points, 6 steps) and 18 s (675 k-points, 4 steps) on 16 vCPUs (AMD EPYC).", "Our DFT code, r²SCAN single point with band energies (10 atoms, 245 k-points, bands at 154 k-points): 18 s on 16 vCPUs (AMD EPYC).", "Our DFT code, r²SCAN single point with density of states (10 atoms, 108 k-points, 864-point k-mesh for the density of states): 17 s on 4 vCPUs (AMD EPYC).", "Our DFT code, r²SCAN+SOC single point with density of states (10 atoms, 108 k-points, 864-point k-mesh for the density of states): 18 s on 16 vCPUs (AMD EPYC).", "Together these used 24 vCPU-minutes."]}}